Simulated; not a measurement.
{"formula": "AgCu2SbSe4", "space_group": "I-42m", "property": "Seebeck coefficient against doping and temperature", "of": {"carriers": "electrons"}, "method": {"name": "Boltzmann equation at a constant relaxation time, on r²SCAN's bands with spin–orbit coupling", "program": "The DFT code and BoltzTraP2 26.3.1", "known_error": "In our tests on six undoped semimetals at 300 K, it had the wrong sign in four, and missed the measured coefficients by 9 to 177 μV/K. In later tests with the DFT code on ScAs and WSi₂, whose bands overlap by over 1 eV, it had the right signs, and missed their small coefficients by up to 7 μV/K. In our tests on 18 doped crystals with gaps under 1 eV in r²SCAN, it missed 76 measured coefficients by 24 μV/K in the median, and nine in ten by under 100."}, "notes": ["BoltzTraP2 interpolated the bands from 280 k-points that symmetry leaves distinct, and misses further points near the edges by about 1 meV.", "Each mass is that of one parabolic band with as many electrons and the same conductivity or Seebeck coefficient. Those are of the electrons alone, and count the undoped crystal's own among them.", "The values without an axis are for grains of all orientations side by side.", "While one sign of carrier conducts, the coefficient depends on how the relaxation time changes with energy, and not on its length. The second set of values has scattering in proportion to the density of states, which in doped crystals missed measurements by more, nearly always falling short, and sometimes had the wrong sign. Among undoped semimetals it had the measured sign in CoSi, NbP, NbAs, TaAs and ScAs, but on r²SCAN's bands not in Fe₂VAl.", "Doping only moves the Fermi level in the static crystal's bands, which is crude at 10²¹ per cm³. Phonon drag and polarons are left out, and whether the crystal can be so doped or so heated isn't calculated.", "The remaining notes are on the crystal's structure and ground state.", "r²SCAN puts Cu's and Ag's filled d levels too high, so such a compound's gap is typically 0.6 to 1.1 eV too narrow, and can close."], "caution": "Some of these results are doubtful; see the notes after them.", "values": {"net_doping_per_cm3": [1e+18, 1e+19, 1e+20, 1e+21], "seebeck_coefficient_microvolt_per_K": {"300 K": [-8, -21, -73, -33], "600 K": [9, 1, -57, -66], "900 K": [29, 26, -9, -81]}, "seebeck_coefficient_with_scattering_by_density_of_states_microvolt_per_K": {"300 K": [-53, -55, -33, 22], "600 K": [-39, -40, -36, 22], "900 K": [-22, -22, -22, 12]}, "seebeck_coefficient_by_axis_microvolt_per_K": {"a": {"300 K": [-18, -29, -75, -39], "600 K": [-6, -13, -70, -71], "900 K": [12, 8, -27, -86]}, "c": {"300 K": [13, -1, -68, -6], "600 K": [42, 35, -25, -46], "900 K": [71, 68, 37, -65]}}, "conductivity_over_relaxation_time_1e18_per_ohm_m_s": {"300 K": [3.9, 3.9, 6.6, 28], "600 K": [7.6, 7.6, 8.5, 27], "900 K": [13, 13, 13, 25]}, "conductivity_over_relaxation_time_by_axis_1e18_per_ohm_m_s": {"a": {"300 K": [4.0, 4.1, 7.1, 35], "600 K": [7.9, 7.9, 9.2, 32], "900 K": [13, 13, 14, 30]}, "c": {"300 K": [3.6, 3.6, 5.7, 16], "600 K": [7.0, 6.9, 7.3, 16], "900 K": [11, 11, 11, 16]}}, "undoped_seebeck_coefficient_microvolt_per_K": {"300 K": -7, "600 K": 9, "900 K": 30}, "undoped_seebeck_coefficient_with_scattering_by_density_of_states_microvolt_per_K": {"300 K": -52, "600 K": -39, "900 K": -22}, "undoped_seebeck_coefficient_by_axis_microvolt_per_K": {"a": {"300 K": -16, "600 K": -5, "900 K": 12}, "c": {"300 K": 14, "600 K": 42, "900 K": 72}}, "undoped_conductivity_over_relaxation_time_1e18_per_ohm_m_s": {"300 K": 3.9, "600 K": 7.6, "900 K": 13}, "undoped_conductivity_over_relaxation_time_by_axis_1e18_per_ohm_m_s": {"a": {"300 K": 4.0, "600 K": 7.9, "900 K": 13}, "c": {"300 K": 3.6, "600 K": 7.0, "900 K": 11}}, "undoped_carriers_of_each_sign_per_cm3": {"300 K": 3.4e+19, "600 K": 8.1e+19, "900 K": 1.7e+20}, "fermi_level_above_the_conduction_band_bottom_eV": {"300 K": [0.06, 0.07, 0.13, 0.34], "600 K": [0.08, 0.08, 0.12, 0.32], "900 K": [0.09, 0.09, 0.11, 0.29]}, "conductivity_mass_in_electron_masses": {"300 K": [0.4, 0.4, 0.45, 1.0], "600 K": [0.52, 0.52, 0.56, 1.0], "900 K": [0.72, 0.73, 0.76, 1.2]}, "seebeck_mass_in_electron_masses": {"300 K": [0.57, 0.58, 0.66, 1.1], "600 K": [0.71, 0.71, 0.75, 1.1], "900 K": [0.87, 0.87, 0.89, 1.1]}, "highest_power_factor_over_relaxation_time_1e10_W_per_m_K2_s": {"300 K": 4.1, "600 K": 12, "900 K": 17}, "doping_at_that_power_factor_per_cm3": {"300 K": 2e+20, "600 K": 9e+20, "900 K": 1e+21}, "seebeck_coefficient_at_that_power_factor_microvolt_per_K": {"300 K": -64, "600 K": -68, "900 K": -81}, "overlap_of_these_bands_eV": 0.08}, "structure": {"cell": {"a": 5.849, "c": 11.297}, "sites": [["Ag", "2a", 0, 0, 0], ["Cu", "4d", 0, 0.5, 0.25], ["Sb", "2b", 0, 0, 0.5], ["Se", "8i", 0.245, 0.245, 0.3594]], "relaxed_in": "r²SCAN", "starting_structure": "a calculated one from the Alexandria database"}, "ground_state": {"method": "r²SCAN", "program": "dft", "energy_above_hull_meV_per_atom": 15, "magnetic_order": "none"}, "notes_on_the_results": {"notes": ["The undoped crystal's own electrons and holes change the coefficient by 10 μV/K or more up to 10²⁰ per cm³ at 300 K, up to 10²⁰ at 600 K and up to 10²¹ at 900 K, and the second set's often at heavier doping and lower temperature too. Those values, of which some even have their sign reversed, hang on the overlap, and on giving electrons and holes the same relaxation time. r²SCAN can close a real gap.", "The bands have an overlap of 0.08 eV, against an overlap of 0.06 eV without spin–orbit coupling. A narrow gap or an overlap can change much with the method, and these results with it.", "Within 0.3 eV of their bottom, the conduction bands have minima at the zone-boundary point k = (0.5, 0.5, 0) (2 valleys) and at Γ (one valley, 0.09 eV higher). Here k is in the reciprocal axes of the conventional cell. Valleys with a barrier of under 15 meV between them count as one.", "If the real crystal has a gap, even HSE06 may leave it too narrow or closed, since the structure was relaxed without one, which can move the bonds that set it.", "The undoped values hang on the overlap, and the coefficient above all on the assumption that electrons and holes have the same relaxation time. At 600 and 900 K the two sets disagree even in its sign, so the bands alone don't settle it.", "The highest power factor is sought among the dopings of 10¹⁷ to 10²¹ per cm³ that give the coefficient the carriers' own sign, and leave the Fermi level within 0.5 eV of the overlap. At 900 K it is still rising at one of those limits. At 300, 600 and 900 K its coefficient is under 100 μV/K in size, so the carriers' own conduction of heat would leave a poor thermoelectric."]}, "run_times": {"this_property": ["r²SCAN+SOC single point with band energies, 4 runs (8 atoms, 245 k-points): from 22 s (bands at 29 k-points) to 63 s (bands at 155 k-points) on 16 vCPUs (AMD EPYC), summing to 2.4 min.", "BoltzTraP2, band interpolation and Boltzmann transport (8 atoms, 12 bands, 280 irreducible k-points): 12 s on 4 vCPUs (AMD EPYC).", "BoltzTraP2, band interpolation and search for valleys (8 atoms, 12 bands, 280 irreducible k-points): 11 s on 4 vCPUs (AMD EPYC).", "Together these used 40 vCPU-minutes."]}}